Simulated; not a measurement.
{"property": "formation energy and charge levels of a defect in a 2D semiconductor or insulator", "host": "monolayer MoS₂ (2H)", "formula": "MoS2", "defect": "O on a site of S", "symbol": "O_S", "series": ["Atoms on a site of S, in monolayer MoS₂, with what is put in changing", "Monolayers with O on the site of an anion, with the host changing", "O_S in monolayer MoS₂, with the biaxial strain changing"], "method": "Plane-wave PAW DFT in our DFT code, on a free-standing monolayer that repeats only in its plane, with no symmetry and no vibrations. r²SCAN+rVV10 made 56 rough relaxations in a cell of 48 sites at one k-point, from different sites, remade bonds, random moves and net spins, and from the lowest neutral shapes among 120 relaxations in the learned potential PET-MAD and in another. r²SCAN+rVV10 relaxed the lowest few at each charge in the main cell of 108 sites at Γ, and HSE06, which has no dispersion here, relaxed the lowest few of those, and each charge's shape at the next. r²SCAN+rVV10 also tried HSE06's lowest. rev-vdW-DF2 relaxed only r²SCAN+rVV10's lowest, or failing that HSE06's. Each of these three functionals has its own lattice, which is held. Forces were brought under 0.025 eV/Å. The charges from −2 to +2 were tried. The screened hybrid is a single point on HSE06's structure. It is r²SCAN with a share of exact exchange that follows the sheet's calculated screening, from 6% at short range to 100% at long range. Spin–orbit coupling is only in the values that name it, which are single points with any moment along the normal. Each listed charge's lowest state in the main cell was tested by our DFT code's search for lower electronic states. A charged cell is corrected to a lone defect by our own form of the dielectric-slab correction (after Komsa and others, Phys. Rev. X 4, 031044), with r²SCAN+rVV10's static polarisabilities and the far atoms' potentials. The large cell has 243 sites.", "lab_check_and_known_error": "This kind missed its lab check for levels, sites and ionisation energies, and passed it for the type of doping. The levels were measured by tunnelling in Mo and W dichalcogenides on substrates, while these sheets are free, and are themselves uncertain by 0.1 to 0.35 eV. With spin–orbit shifts added, HSE06's one-electron levels missed 21 measured depths by 0.30 eV on average (14% of the gap, against a mark of 10%), mostly by being shallower, and ordered 87% of clearly different pairs rightly. Its charge transition levels missed 12 by 0.29 eV (15%), the screened hybrid's by 0.27 (14%), and both ordered only 55% rightly. HSE06 had the measured type of doping in 24 of 26 cases, and the site, shape or spin in 10 of 14, some of them measured on thicker crystals, and two hosts' ionisation energies missed by 3% on average. Before doubtful measurements were set aside those were 25 of 29, 10 of 15 and, for three hosts, 6%. No formation energy was checked against a measurement. In r²SCAN+rVV10, and mostly in Mo and W dichalcogenides, a cell about twice as large moved formation energies and levels by 0.02 eV on average (under 1% of the mean energy or gap), though a shallow carrier's can move by 0.2. In that functional VASP repeated 49 formation energies to 0.02 eV on average (0.7% of their mean size), and 99 levels to under 0.01 eV (0.3% of the gap). In 59 cases from across this kind, a search with three times the starts found an HSE06 state that was over 0.1 eV lower (4% of a typical gap) at 10 of 195 charges, by up to 0.85 eV, though at none in a Mo or W dichalcogenide.", "definitions": "A defect counts as named while its guests stay near their sites and no other atom leaves its own by most of a bond. Other defects of the same atoms, such as swaps, weren't searched in full. Charge transition levels are thermodynamic, between the lowest shapes and spins found at each charge, and include the weakly screened energy of charging a sheet in vacuum. Of the band gaps, only the screened hybrid's and G₀W₀'s have that energy too, so a level just beyond another method's edge (a negative depth) can be inside a free sheet's gap. The screened hybrid's depths can be a few tenths of an eV too large, as its gap is mostly wider than G₀W₀'s and lacks spin–orbit coupling. A substrate or a dielectric would narrow the gap, and make donors and acceptors shallower. A carrier spreads over the cell if its mean weight on the outer half of the atoms is over 60% of that on all. A charge that is only such a carrier isn't counted, and a method that doesn't hold a charge has no value for its levels. A defect that is positive at mid-gap acts as a donor, and one that is negative as an acceptor, while a neutral one may still be a deep trap. There two charges are given where a level lies within 0.1 eV, and a neutral defect's spread carrier counts as given up. The screening length is 2π times the in-plane polarisability. One-electron levels are Kohn–Sham eigenvalues above that method's valence band, aligned by the far atoms with no charge correction. They're among the ten bands on either side of the last filled one, less those that spread over the cell. Without spin or spin–orbit coupling each holds two electrons. HSE06's solid reservoirs have r²SCAN+rVV10's cells, which are scaled to its own minimum unless they hold layers, chains or molecules. In a limit that is rich in one of the host's elements, the monolayer sets the other's, and no further compound is considered. A method in which the monolayer is unstable against its elements has no such limits. Heights count from the bent sheet, and nearest atoms are in Å from the defect's middle, with z along the normal. Moments are Hirshfeld's. A small v is a vacancy.", "notes": ["At the charge +2, r²SCAN+rVV10 didn't hold a further hole at the defect.", "At the charge +1, HSE06 didn't hold a further hole at the defect.", "At the charge -1, HSE06 didn't hold a further electron at the defect.", "At the charge -2, r²SCAN+rVV10 didn't hold a further electron at the defect."], "host_values": {"lattice_constants_Å": {"HSE06": [3.15], "r²SCAN+rVV10": [3.172], "rev-vdW-DF2": [3.17]}, "bonds_in_HSE06_Å": {"Mo–S": [2.39]}, "band_gap_eV": {"HSE06": 2.22, "screened hybrid": 2.75, "r²SCAN+rVV10": 1.77, "rev-vdW-DF2": 1.73, "r²SCAN+rVV10 with spin–orbit coupling": 1.73, "G₀W₀ from r²SCAN, on HSE06's structure": 2.49}, "valence_band_from_the_vacuum_eV": {"HSE06": -6.38, "screened hybrid": -6.66, "r²SCAN+rVV10": -6.16, "rev-vdW-DF2": -6.16, "r²SCAN+rVV10 with spin–orbit coupling": -6.12}, "static_screening_length_in_r²SCAN+rVV10_Å": 42.2, "formation_energy_eV_per_formula_unit": {"HSE06": -2.92, "r²SCAN+rVV10": -2.78, "rev-vdW-DF2": -2.68}}, "formation_energy_when_neutral_eV": {"from O₂ gas and α-S": {"HSE06": -1.01, "r²SCAN+rVV10": -1.34, "rev-vdW-DF2": -1.36, "r²SCAN+rVV10 in the large cell": -1.35}, "on the two limits": "They are lower bounds, since a guest's own compounds with the host's elements may form first, which can raise them by several eV.", "Mo-rich, with O from O₂ gas": {"HSE06": -2.48, "r²SCAN+rVV10": -2.73, "rev-vdW-DF2": -2.7}, "S-rich, with O from O₂ gas": {"HSE06": -1.01, "r²SCAN+rVV10": -1.34, "rev-vdW-DF2": -1.36}}, "charge_with_the_Fermi_level_at_mid_gap": {"HSE06": "0", "screened hybrid": "0", "r²SCAN+rVV10": "0", "rev-vdW-DF2": "0"}, "charges_stable_within_the_gap": {"HSE06": [0], "screened hybrid": [0]}, "charge_transition_levels": [], "agreement_of_the_methods": "HSE06, r²SCAN+rVV10 and rev-vdW-DF2 agree on the sign of the formation energy from the elements, and span 0.35 eV, or 26% of the largest. HSE06, screened hybrid, r²SCAN+rVV10 and rev-vdW-DF2 agree on its charge at mid-gap.", "states": [{"charge": 0, "method": "HSE06", "net_spin_μB": 0, "structure": "One O lies 0.52 Å inwards from a site of S, with 3 Mo at 2.04 Å.", "Bader_charges_e": ["O -1.08"], "one_electron_levels_in_the_gap_eV": {"HSE06": [], "r²SCAN+rVV10 with spin–orbit coupling": []}, "nearest_atoms": ["O 0.00 0.00 0.97", "Mo 0.00 -1.74 -0.10", "Mo 1.51 0.87 -0.10", "Mo -1.51 0.87 -0.10", "S 0.00 0.00 -1.74", "S 1.53 -2.67 1.50", "S 3.08 0.01 1.50", "S 1.54 2.66 1.50", "S -3.08 0.00 1.50", "S -1.54 -2.67 1.50", "S -1.54 2.66 1.50"]}], "run_times": ["r²SCAN+rVV10 single point in our DFT code (48 atoms): 16 s on 4 vCPUs (AMD EPYC).", "r²SCAN+rVV10 rough relaxations of the search, up to eight in turn, in our DFT code, 14 runs (48 atoms): 21 to 1,048 s each on 4 vCPUs (AMD EPYC, Intel Xeon).", "relaxations with a learned potential, and not DFT (48 atoms): 11 s on one shared H100.", "relaxations with the learned potential PET-MAD, and not DFT (48 atoms): 533 s on 16 vCPUs (AMD EPYC).", "r²SCAN+rVV10 single point in our DFT code, 3 runs (108 atoms): 28 to 37 s each on 16 vCPUs (AMD EPYC).", "r²SCAN+rVV10 relaxation in our DFT code, 7 runs (108 atoms): 38 to 267 s each on 16 vCPUs (AMD EPYC, Intel Xeon).", "HSE06 single point in our DFT code (108 atoms): 13 s on one H200.", "HSE06 relaxation in our DFT code, 3 runs (108 atoms): 12 to 26 s each on one H100.", "HSE06 search for a lower electronic state in our DFT code (108 atoms): 47 s on one H200.", "r²SCAN+rVV10 search for a lower electronic state in our DFT code (108 atoms): 231 s on 16 vCPUs (AMD EPYC).", "screened hybrid single point in our DFT code (108 atoms): 24 s on one H200.", "screened hybrid single point with a search for a lower electronic state in our DFT code (108 atoms): 36 s on one H200.", "rev-vdW-DF2 single point in our DFT code (108 atoms): 30 s on 16 vCPUs (AMD EPYC).", "rev-vdW-DF2 relaxation with a search for a lower electronic state in our DFT code (108 atoms): 50 s on 16 vCPUs (AMD EPYC).", "r²SCAN+rVV10 spin–orbit single point in our DFT code (108 atoms): 11 s on one H200.", "r²SCAN+rVV10 spin–orbit single point with a search for a lower electronic state in our DFT code (108 atoms): 19 s on one H200.", "r²SCAN+rVV10 single point in our DFT code (243 atoms): 13 s on one H100.", "r²SCAN+rVV10 relaxation in our DFT code (243 atoms): 15 s on one H200."]}